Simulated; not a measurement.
{"formula": "CsAc2(IO6)(O2)", "space_group": "P2/m", "property": "effective masses", "method": {"name": "r²SCAN without spin–orbit coupling or phonons, as the bare bands' conductivity masses, averaged over each edge's carriers at 300 K", "program": "The DFT code and BoltzTraP2 26.3.1", "known_error": "In our tests against HSE06 with spin–orbit coupling, r²SCAN's mean masses were 8% off for the electrons of 12 semiconductors and 13% off for the holes of nine, which were mostly too light."}, "notes": ["A carrier's mass is the harmonic mean over directions.", "The distance to the next band is the least at one k-point, among the states within 0.1 eV of the edge.", "Values are capped at 50 mₑ. A heavier mass is only rough, and the interpolation's noise can make it far too light.", "Coordinates of k are in the reciprocal axes of the conventional cell.", "The remaining notes are on the crystal's structure and ground state.", "The gap in r²SCAN is typically 20 to 30% too narrow, by our tests."], "structure": {"cell": {"a": 4.654, "b": 5.436, "c": 8.138, "beta": 105.76}, "sites": [["Cs", "1a", 0, 0, 0], ["Ac", "2n", 0.3872, 0.5, 0.6966], ["I", "1c", 0, 0, 0.5], ["O", "2m", 0.3259, 0, 0.6946], ["O", "2n", 0.3355, 0.5, 0.9931], ["O", "4o", 0.1663, 0.2582, 0.3979]], "relaxed_in": "r²SCAN", "starting_structure": "a calculated one from the Alexandria database"}, "values": {"electron_mass_mₑ": 0.82, "electron_masses_by_direction_mₑ": {"along b": 0.49, "at 17° from the normal to the bc plane": 0.82, "at 17° from c": 2.5}, "electron_density_of_states_mass_mₑ": 0.93, "effective_density_of_conduction_states_at_300_K_per_cm3": 2.3e+19, "conduction_bottom_at": "Γ", "distance_to_the_next_conduction_band_eV": 2.3, "hole_mass_mₑ": 2.4, "hole_masses_by_direction_mₑ": {"along b": 1.2, "along a": 2.2, "normal to the ab plane": "over 50"}, "hole_density_of_states_mass_mₑ": 4.1, "effective_density_of_valence_states_at_300_K_per_cm3": 2.1e+20, "valence_top_at": "zone-boundary point k = (0.5, 0, 0)", "distance_to_the_next_valence_band_eV": 0.62}, "ground_state": {"method": "r²SCAN", "program": "dft", "energy_above_hull_meV_per_atom": 13, "magnetic_order": "none"}, "notes_on_the_results": {"notes": ["Holes, whose edge lies at the zone-boundary point k = (0.5, 0, 0): 1.22 mₑ along b, 2.22 along a and 1000 normal to the ab plane, with a harmonic mean of 2.36. Their density-of-states mass, with all bands and valleys, is 4.08 mₑ. At the edge's own wavevector, the next band lies 0.74 eV lower. Among the states within 0.1 eV of the edge, that vertical distance falls to about 0.62 eV."]}, "run_times": {"this_property": ["r²SCAN single point with band energies, 5 runs (12 atoms, 60 k-points): from 7 s (bands at 84 k-points) to 34 s (bands at 320 k-points) on 16 vCPUs, summing to 96 s.", "BoltzTraP2, band interpolation and Boltzmann transport (12 atoms, 2 bands, 590 irreducible k-points): 4 s on 4 vCPUs (AMD EPYC).", "Together these used 26 vCPU-minutes."]}}